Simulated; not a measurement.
{"step": "Al(CH3CH(CH2)CH3)2I* → Al(CH3CH(CH2)CH3)2* + I*", "abbreviations": {"CH3CH(CH2)CH3": "isobutyl, C4H9"}, "face": "γ-TiAl(110)", "about": "Part of a network of reactions for the thermal atomic layer deposition of TiAl on itself. The slab was cut from the crystal at rev-vdW-DF2's lattice (a = 2.808, c = 4.064 Å), and is 8.4 Å thick, with its lowest 57% of atoms held and Al outermost. Its indices are those of the usual four-atom cell, whose a is √2 times that one. In rev-vdW-DF2 it had the lowest surface energy, by only 1 to 3%, of 8 endings of 5 low-index faces that aren't polar, each in its smallest cell, at chemical potentials midway between those of the film's equilibria with its two neighbouring solids. In rev-vdW-DF2's tests of this slab with Cl, CO and an adatom, a finer k-mesh than the energies' moved an energy of adsorption by up to 0.02 eV (1.3%), a wider cell (where the site was the same) by 0.02 eV (1.4%), and more held layers by 0.09 eV (6.0%), where the percentages are of those energies' mean size. The film is taken to be this form of the crystal, though it may grow in another, or be amorphous. The clean slab has no moment in rev-vdW-DF2, but r²SCAN+rVV10 has a magnetic state that is 5 meV an atom lower, which isn't used.", "method": "Plane-wave PAW DFT in our DFT code. rev-vdW-DF2 made the structures and vibrations, from starts that learned potentials proposed, and r²SCAN+rVV10, optB88-vdW and RPBE are single points on those structures. optB88-vdW is close kin to rev-vdW-DF2, so their agreement shows little, and RPBE has no dispersion, so it binds large fragments too weakly. A star marks what is adsorbed. Each fragment is alone in its cell on a clean face, where a film that grows is crowded and rough. Energies are electronic, with no zero-point energy unless they say so. The slab is Al64Ti48, with its lowest 64 atoms held, in a cell of 1.83 nm² by 27.5 Å, with a dipole correction. Its k-mesh is 2×2 shifted for structures and 2×2 shifted for energies, which are extrapolated from a Gaussian smearing of 0.2 eV. Each energy had a search for lower electronic states. rev-vdW-DF2's also tested for a magnet, and the other methods have spin only where it found one. Wavenumbers are with the slab held still, so by the reduced mass the stretch of a bond to one of its atoms is too low, by up to about half where that atom is much the lighter. Reactants and products are each at their lowest found, and apart, from runs that aren't among those timed here. Free molecules and solids were relaxed in rev-vdW-DF2 too, in cells and meshes of their own, and each method has one cutoff for them and the slab. Atoms count as bonded within 1.22 times the sum of their covalent radii plus 0.1 Å, and hollows of different stacking aren't told apart.", "search": "The learned potential PET-MAD began 18 scans and 40 guesses with the bonds half made, and refined the lowest, which it also tried at 24 other places. Another learned potential climbed from 32 copies of the lowest tops. DFT tried 3 of the lowest paths, and a lower one may exist. Moves between sites and conformers are taken to be faster than the step. One calculator jumped between all these structures, which is the likely cause of any warning on its trajectory's energy.", "known_errors": ["Against 15 barriers of small molecules on Ru, Rh, Ir and NiAl, derived from measurements (three are those of functionals that match molecular beams, one of them RPBE), the mean absolute error was 0.41 eV (46% of the mean size) in rev-vdW-DF2, 0.50 (55%) in r²SCAN+rVV10, 0.35 (39%) in optB88-vdW and 0.16 (18%) in RPBE. On average rev-vdW-DF2 put the 7 from the gas 0.56 eV (77%) too low, the 5 splittings on the surface 0.29 eV (31%) too low and the 3 recombinations 0.28 eV (22%) too high. In rev-vdW-DF2, 29 differences between them of over 0.2 eV (0.87 on average) were 58% off, and 86% had the right sign. So rev-vdW-DF2 missed our pass mark (0.2 eV and 25%, with differences under 50% off and 85% right in sign). RPBE met it. Trends between faces are barely tested. No measured case had a halogen, a precursor or a large ligand, or was on Mo or a silicide.", "In all 26 whole reactions that were checked against tabulated enthalpies (of metal halides, carbonyls and RuO₄), all four methods put the way from the gaseous precursor to the film too far uphill, by a mean 1.6 to 1.9 eV a molecule (47% to 57% of the mean size). Their spread doesn't show this error, and how it's shared among the steps is unknown.", "A random 162 steps were searched again on PET-MAD alone, about three times as hard and from another seed. In rev-vdW-DF2 its top was over 0.1 eV lower (about 14% of a typical barrier) in 24, and that much higher in 11. Only 10 of the lower ones were converged saddles that lead to the products, and those were at most 0.5 eV lower.", "As a test of the program alone, VASP made r²SCAN+rVV10 single points on the same structures for 1099 steps of smaller fragments without spin. Its barriers differed from our DFT code's by a mean 0.004 eV (0.6% of their mean size), and by at most 0.03."], "outcome": "On the lowest proposed path DFT couldn't converge this step's saddle, so the barrier is only an estimate, which may be too high or too low. The top is no stationary point: DFT relaxed it with its reacting coordinates held where PET-MAD's path was highest, and with springs on any other bond within the adsorbate that was about to part. ", "reaction_energy_eV": {"rev-vdW-DF2": -0.06, "r²SCAN+rVV10": -0.04, "optB88-vdW": -0.04, "RPBE": -0.16, "range": "0.12 eV, of values near zero (0.02 eV without RPBE)", "signs": "agree"}, "in_rev-vdW-DF2": {"apart": {"Al(CH3CH(CH2)CH3)2I*": "Al to 3 Al and 1 Ti; C to 1 Al; I to 1 Al", "Al(CH3CH(CH2)CH3)2*": "Al to 3 Al and 1 Ti; C to 1 Al", "I*": "I to 2 Al"}, "at_the_top": {"bonds_to_the_slab_Å": {"Al1–Al(s)": [2.63, 2.88, 2.95, 3.14], "Al1–Ti(s)": [2.7], "C15–Al(s)": [2.12], "I28–Al(s)": [2.75]}, "own_bonds_Å": {"Al1–C2": 2.01, "C2–C5": 1.54, "C5–C7": 1.53, "C5–C11": 1.53, "Al1–C15": 2.42, "C15–C18": 1.56, "C18–C20": 1.53, "C18–C24": 1.53, "Al1–I28": 3.23}, "bader_charge_e": -1.29, "bader_charges_e": {"Al1": 0.94, "C2": -0.66, "C5": 0.09, "C7": 0.03, "C11": 0.01, "C15": -0.79, "C18": 0.07, "C20": 0.03, "C24": 0.01, "I28": -0.67}, "work_function_eV": {"clean": 4.27, "with_it": 4.3}, "d_band_centre_of_the_bonded_atoms_when_clean_eV": 1.13, "largest_move_of_a_slab_atom_Å": 0.32}}, "notes": ["Whatever has over nine atoms other than H is in a wider cell than the rest. Each energy is taken against its own cell's clean slab.", "No barrier was sought between the gas and its adsorbed state."], "run_times": ["a search for a fragment's poses with the learned potential PET-MAD (140 atoms): 2,451 s on 16 vCPUs (Intel Xeon).", "a search for a step's saddles with the learned potential PET-MAD (140 atoms): 1,420 s on 16 vCPUs (Intel Xeon).", "rev-vdW-DF2 search for a saddle and its ends in our DFT code, with the learned potential PET-MAD choosing the steps, 2 runs (140 atoms): 216 to 1,373 s each on 16 vCPUs (AMD EPYC).", "rev-vdW-DF2 relaxation of a slab in our DFT code (112 atoms): 58 s on 16 vCPUs (AMD EPYC).", "rev-vdW-DF2 single point on a slab in our DFT code, with a search for lower electronic states, 3 runs (112 to 140 atoms): 32 to 532 s each on 16 vCPUs (AMD EPYC).", "r²SCAN+rVV10 single point on a slab in our DFT code, with a search for lower electronic states, 2 runs (112 to 140 atoms): 96 to 495 s each on 16 vCPUs (AMD EPYC, Intel Xeon).", "optB88-vdW single point on a slab in our DFT code, with a search for lower electronic states, 2 runs (112 to 140 atoms): 53 to 63 s each on 16 vCPUs (AMD EPYC).", "RPBE single point on a slab in our DFT code, with a search for lower electronic states, 2 runs (112 to 140 atoms): 35 to 142 s each on 16 vCPUs (AMD EPYC, Intel Xeon).", "searches for saddles and their ends with a learned potential, and not DFT (140 atoms): 21 s on one shared H100.", "rev-vdW-DF2 force constants of an adsorbate by finite differences in our DFT code, 5 runs (140 atoms): 829 to 2,990 s each on 16 vCPUs (AMD EPYC, Intel Xeon)."]}